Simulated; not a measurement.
{"step": "MoO2Br2* + AlH2* → AlH2Br* + MoO2Br*", "face": "Mo(110)", "about": "Part of a network of reactions for the thermal atomic layer deposition of Mo on itself. The slab was cut from the crystal at rev-vdW-DF2's lattice (a = 3.149 Å), and is 6.7 Å thick, with its lowest 50% of atoms held. In rev-vdW-DF2's tests of this slab with Cl, CO and an adatom, a finer k-mesh than the energies' moved an energy of adsorption by up to 0.03 eV (1.5%), a wider cell (where the site was the same) by 0.02 eV (0.8%), and more held layers by 0.02 eV (0.9%), where the percentages are of those energies' mean size. ", "method": "Plane-wave PAW DFT in our DFT code. rev-vdW-DF2 made the structures and vibrations, from starts that learned potentials proposed, and r²SCAN+rVV10, optB88-vdW and RPBE are single points on those structures. optB88-vdW is close kin to rev-vdW-DF2, so their agreement shows little, and RPBE has no dispersion, so it binds large fragments too weakly. A star marks what is adsorbed. Each fragment is alone in its cell on a clean face, where a film that grows is crowded and rough. Energies are electronic, with no zero-point energy unless they say so. The slab is Mo64, with its lowest 32 atoms held, in a cell of 1.12 nm² by 22.5 Å, with a dipole correction. Its k-mesh is 2×2 shifted for structures and 3×3 for energies, which are extrapolated from a Gaussian smearing of 0.2 eV. Each energy had a search for lower electronic states. rev-vdW-DF2's also tested for a magnet, and the other methods have spin only where it found one. Wavenumbers are with the slab held still, so by the reduced mass the stretch of a bond to one of its atoms is too low, by up to about half where that atom is much the lighter. Reactants and products are each at their lowest found, and apart, from runs that aren't among those timed here. For a metal complex that any cycle doses, a whole silane, H2, O2, O3 and N2O, that is only among the forms in which it lands from the gas. Atoms count as bonded within 1.22 times the sum of their covalent radii plus 0.1 Å, and hollows of different stacking aren't told apart.", "search": "The learned potential PET-MAD began 36 scans and 80 guesses with the bonds half made, and refined the lowest, which it also tried at 24 other places. Another learned potential climbed from 32 copies of the lowest tops. DFT tried 1 of the lowest paths, and a lower one may exist. Moves between sites and conformers are taken to be faster than the step. One calculator jumped between all these structures, which is the likely cause of any warning on its trajectory's energy.", "known_errors": ["Against 15 barriers of small molecules on Ru, Rh, Ir and NiAl, derived from measurements (three are those of functionals that match molecular beams, one of them RPBE), the mean absolute error was 0.41 eV (46% of the mean size) in rev-vdW-DF2, 0.50 (55%) in r²SCAN+rVV10, 0.35 (39%) in optB88-vdW and 0.16 (18%) in RPBE. On average rev-vdW-DF2 put the 7 from the gas 0.56 eV (77%) too low, the 5 splittings on the surface 0.29 eV (31%) too low and the 3 recombinations 0.28 eV (22%) too high. In rev-vdW-DF2, 29 differences between them of over 0.2 eV (0.87 on average) were 58% off, and 86% had the right sign. So rev-vdW-DF2 missed our pass mark (0.2 eV and 25%, with differences under 50% off and 85% right in sign). RPBE met it. Trends between faces are barely tested. No measured case had a halogen, a precursor or a large ligand, or was on Mo or a silicide.", "In all 26 whole reactions that were checked against tabulated enthalpies (of metal halides, carbonyls and RuO₄), all four methods put the way from the gaseous precursor to the film too far uphill, by a mean 1.6 to 1.9 eV a molecule (47% to 57% of the mean size). Their spread doesn't show this error, and how it's shared among the steps is unknown.", "A random 162 steps were searched again on PET-MAD alone, about three times as hard and from another seed. In rev-vdW-DF2 its top was over 0.1 eV lower (about 14% of a typical barrier) in 24, and that much higher in 11. Only 10 of the lower ones were converged saddles that lead to the products, and those were at most 0.5 eV lower.", "As a test of the program alone, VASP made r²SCAN+rVV10 single points on the same structures for 1099 steps of smaller fragments without spin. Its barriers differed from our DFT code's by a mean 0.004 eV (0.6% of their mean size), and by at most 0.03."], "outcome": "On the lowest proposed path DFT couldn't converge this step's saddle, so the barrier is only an estimate, which may be too high or too low. The top is no stationary point: DFT relaxed it with its reacting coordinates held where PET-MAD's path was highest, and with springs on any other bond within the adsorbate that was about to part. ", "reaction_energy_eV": {"rev-vdW-DF2": 0.21, "r²SCAN+rVV10": 0.17, "optB88-vdW": 0.15, "RPBE": -0.19, "range": "0.40 eV, 222% of their mean size (0.06 eV without RPBE)", "signs": "differ, but only by RPBE's"}, "in_rev-vdW-DF2": {"apart": {"MoO2Br2*": "Mo to 4 Mo; Br to 3 Mo; Br to 2 Mo; O to 2 Mo; O to 3 Mo", "AlH2*": "Al to 4 Mo; H to 1 Mo", "AlH2Br*": "Al to 3 Mo; H to 1 Mo (×2)", "MoO2Br*": "Mo to 4 Mo; Br to 1 Mo; O to 3 Mo (×2)"}, "at_the_top": {"bonds_to_the_slab_Å": {"Mo1–Mo(s)": [2.43, 2.47, 2.94, 3.25], "Br2–Mo(s)": [2.66, 2.8], "Br3–Mo(s)": [2.66, 2.76, 2.99], "O4–Mo(s)": [1.95], "O5–Mo(s)": [2.1, 2.15, 2.17], "Al6–Mo(s)": [2.54, 2.8, 2.89, 3.18], "H7–Mo(s)": [1.93, 2.04]}, "own_bonds_Å": {"Mo1–Br2": 2.97, "Mo1–O4": 1.9, "Mo1–O5": 2.11, "Al6–H7": 1.9, "Al6–H8": 1.59}, "bader_charge_e": -2.02, "bader_charges_e": {"Mo1": 0.92, "Br2": -0.51, "Br3": -0.5, "O4": -1.0, "O5": -1.12, "Al6": 1.49, "H7": -0.62, "H8": -0.68}, "work_function_eV": {"clean": 4.84, "with_it": 4.69}, "d_band_centre_of_the_bonded_atoms_when_clean_eV": -0.21, "largest_move_of_a_slab_atom_Å": 0.38, "wavenumbers_cm-1": "68i 49 71 83 91 98 127 132 142 147 159 217 294 312 398 402 407 429 451 584 741 786 1193 1859", "structure_Å": "Mo1 0.00 0.00 1.96; Br2 1.65 2.41 2.47; Br3 -2.04 2.58 2.20; O4 -1.65 -0.92 2.23; O5 1.97 -0.48 1.38; Al6 -5.33 2.45 2.11; H7 -5.32 4.23 1.46; H8 -5.23 2.61 3.69; Mo(s) 2.40 1.28 0.18; Mo(s) -2.13 -1.26 0.37; Mo(s) 0.60 -1.39 0.00; Mo(s) -0.43 1.35 -0.01; Mo(s) 1.44 3.83 0.06; Mo(s) -3.20 1.32 0.04; Mo(s) -1.32 3.90 0.01; Mo(s) 3.33 -1.37 0.05; Mo(s) -5.87 1.22 -0.04; Mo(s) -6.74 3.90 0.04; Mo(s) -4.04 3.87 0.06"}}, "run_times": ["a search for a fragment's poses with the learned potential PET-MAD (69 atoms): 492 s on 16 vCPUs (AMD EPYC).", "a search for a step's saddles with the learned potential PET-MAD (72 atoms): 1,175 s on 16 vCPUs (AMD EPYC).", "rev-vdW-DF2 search for a saddle and its ends in our DFT code, with the learned potential PET-MAD choosing the steps (72 atoms): 1,703 s on 16 vCPUs (Intel Xeon).", "rev-vdW-DF2 relaxation of a slab in our DFT code (64 atoms): 29 s on 16 vCPUs (AMD EPYC).", "rev-vdW-DF2 single point on a slab in our DFT code, with a search for lower electronic states, 3 runs (64 to 72 atoms): 19 to 398 s each on 16 vCPUs (AMD EPYC, Intel Xeon).", "r²SCAN+rVV10 single point on a slab in our DFT code, with a search for lower electronic states, 2 runs (64 to 72 atoms): 123 to 244 s each on 16 vCPUs (AMD EPYC, Intel Xeon).", "optB88-vdW single point on a slab in our DFT code, with a search for lower electronic states, 2 runs (64 to 72 atoms): 37 to 68 s each on 16 vCPUs (AMD EPYC).", "RPBE single point on a slab in our DFT code, with a search for lower electronic states, 2 runs (64 to 72 atoms): 32 to 75 s each on 16 vCPUs (AMD EPYC, Intel Xeon).", "searches for saddles and their ends with a learned potential, and not DFT (72 atoms): 14 s on one shared H100.", "rev-vdW-DF2 force constants of an adsorbate by finite differences in our DFT code, 2 runs (72 atoms): 275 to 969 s each on 16 vCPUs (AMD EPYC, Intel Xeon)."]}